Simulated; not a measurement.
{"formula": "CoPt3", "space_group": "Pm-3m", "property": "vacancy", "of": {"defect": "Co vacancy", "charge": 0}, "method": {"name": "r²SCAN supercell, relaxed in a fixed cell", "program": "dft", "known_error": "In 25 pure metals the vacancy's energy was 0.3 eV from the measured one on average and up to 1.1 eV off; no alloy or metallic compound was checked, and of magnetic compounds only two oxides, whose O vacancies were 0.3 and 0.9 eV too high."}, "notes": ["It is in a ferromagnetic supercell of 48 atoms that repeats every 9.5 Å.", "In the compound the chemical potential of Co is at most its element's, and wherever it is lower, the vacancy costs less by as much.", "The values leave out spin–orbit coupling.", "The remaining notes are on the crystal's structure and ground state.", "r²SCAN can give a metal moments that are too large, or that the real one lacks, and can choose the wrong order."], "caution": "The crystal's structure or ground state is in some doubt; see the notes after the results.", "structure": {"cell": {"a": 3.871}, "sites": [["Co", "1a", 0, 0, 0], ["Pt", "3c", 0, 0.5, 0.5]], "relaxed_in": "r²SCAN", "starting_structure": "a measured one from the Crystallography Open Database"}, "values": {"formation_energy_with_its_atom_put_in_its_element_eV": 1.02, "the_same_with_no_atom_moved_eV": 1.04, "element_as": "ferromagnetic fcc Co (space group Fm-3m, lower in r²SCAN than its usual form)", "change_of_net_moment_muB": -3.4}, "ground_state": {"method": "r²SCAN", "program": "dft", "energy_above_hull_meV_per_atom": 0, "magnetic_order": "ferromagnetic"}, "notes_on_the_results": {"notes": ["Relaxing moves the nearest atoms: 12 Pt by 0.02 Å inwards on average.", "A learned potential (PET-OMat) gave DFT its first guess, and found no other low minimum by pushing the atoms around this vacancy.", "The remaining notes are on the crystal's structure and ground state.", "Learned potentials relaxed some other structures of this formula and put them higher, and DFT didn't calculate them, so one may still be lower."]}, "run_times": {"this_property": ["The learned potential PET-OMat, relaxations of a supercell with a vacancy (47 atoms, 1 defect position): 19 s on 16 vCPUs (Intel Xeon).", "r²SCAN relaxation in a fixed cell, 2 runs (3×3×3 k-mesh, spin-polarised, 4 steps): 74 s (47 atoms) and 74 s (48 atoms) on 16 vCPUs.", "r²SCAN single point, 2 runs (4 atoms, spin-polarised): 8 s (324 k-points) and 38 s (2,592 k-points) on 4 vCPUs (AMD EPYC).", "r²SCAN single point, 2 runs (47 atoms, spin-polarised): 56 s (3×3×3 k-mesh) and 6.0 min (6×6×6 k-mesh) on 16 vCPUs (AMD EPYC).", "Together these used 2.6 vCPU-hours.", "Its runs, timed or not, include those on the perfect crystal, but not any shared ones behind its element's energy."]}}